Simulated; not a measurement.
{"formula": "K2SrNiF6", "space_group": "Pmmn", "property": "Bader charges", "method": {"name": "r²SCAN+U (U = 2.4 eV on Ni), with Bader's analysis of the density", "program": "our DFT code", "known_error": "In our tests on over 100 crystals, our DFT code's and VASP's mean charges of an element differed by 0.01 e in the median, and by about 0.3 e at most, in perchlorates, where our DFT code's match a calculation with all the electrons."}, "notes": ["A Bader charge is not an oxidation state: in a salt it's usually smaller, and in an alloy it also counts how the atoms share the space.", "Our own script averages the atoms' charges, and gives any maximum of the density on a bond between two like atoms of a non-metal or metalloid to those atoms.", "The remaining notes are on the crystal's structure and ground state.", "In our tests on five chlorides and bromides, the gap in r²SCAN with a U was up to 1.5 eV too narrow. We have tested no fluoride, whose gap may be several eV too narrow.", "r²SCAN+U can choose the wrong magnetic order, or give one to a crystal that really has none."], "caution": "The crystal's structure or ground state is in some doubt; see the notes after the results.", "values": {"mean_charges_e": {"K": 0.9, "Sr": 1.69, "Ni": 1.49, "F": -0.83}, "mean_basin_volumes_Å3": {"K": 20.5, "Sr": 16.8, "Ni": 8.7, "F": 16.2}}, "structure": {"origin_choice": 2, "cell": {"a": 5.926, "b": 8.632, "c": 6.434}, "sites": [["K", "4e", 0.25, 0.0272, 0.1979], ["Sr", "2a", 0.25, 0.25, 0.7102], ["Ni", "2b", 0.25, 0.75, 0.7828], ["F", "4e", 0.25, 0.5177, 0.7844], ["F", "4f", 0.5034, 0.25, 0.429], ["F", "4f", 0.5157, 0.25, 0.9888]], "relaxed_in": "r²SCAN+U (U = 2.4 eV on Ni)", "starting_structure": "a calculated one from the Alexandria database"}, "ground_state": {"method": "r²SCAN+U", "program": "our DFT code", "energy_above_hull_meV_per_atom": 78, "magnetic_order": "antiferromagnetic", "kind_of_order_is_decided_in_this_method": false}, "notes_on_the_results": {"notes": ["The remaining notes are on the crystal's structure and ground state.", "The magnetic order is undecided, since the lowest states are too close to rank with confidence."]}, "run_times": {"this_property": ["Our DFT code, r²SCAN+U single point with Bader charges (40 atoms, 80 k-points, spin-polarised): 2.3 min on 16 vCPUs (Intel Xeon)."]}}